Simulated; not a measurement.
{"formula": "SrAg2ScF8", "space_group": "P-1", "property": "refractive index and optical absorption", "method": {"name": "r²SCAN by independent particles, moved to HSE06's gap, without excitons, local fields, phonons or spin–orbit coupling", "program": "dft", "known_error": "We have no test on magnets, and in our tests on 54 other crystals with direct gaps over 1.2 eV, it missed the refractive index measured below the gap by 3% on average."}, "notes": ["The onsets share the error of HSE06's gap. We have no test on such magnets, and in our tests on 44 magnetic insulators of 3d metals HSE06 missed the measured gap by 0.7 eV on average.", "The remaining notes are on the crystal's structure and ground state.", "r²SCAN can choose the wrong magnetic order, or give one to a crystal that really has none."], "caution": "Some of these results are doubtful; see the notes after them.", "structure": {"cell": {"a": 4.282, "b": 5.443, "c": 7.325, "alpha": 91.36, "beta": 89.89, "gamma": 95.05}, "sites": [["Ag", "2i", 0.4892, 0.4977, 0.744], ["Sr", "1a", 0, 0, 0], ["Sc", "1b", 0, 0, 0.5], ["F", "2i", 0.0722, 0.7738, 0.2818], ["F", "2i", 0.0707, 0.7727, 0.7096], ["F", "2i", 0.4171, 0.2258, 0.5052], ["F", "2i", 0.4967, 0.2609, 0.0057]], "relaxed_in": "r²SCAN", "starting_structure": "a calculated one from the Alexandria database"}, "values": {"refractive_index_at_long_wavelengths": 2.58, "electronic_permittivity": 6.66, "refractive_index_at_589_nm": 1.46, "refractive_index_at_589_nm_by_polarisation": {"at 3° from c": 1.01, "at 6° from a": 1.57, "nearly perpendicular to the ac plane": 1.71}, "birefringence_at_long_wavelengths": 2.202, "birefringence_at_589_nm": 0.699, "abbe_number": null, "onset_of_direct_absorption_at_1_per_μm_eV": 0.7, "onset_above_band_gap_eV": 0.06, "onset_of_direct_absorption_at_10_per_μm_eV": 0.7, "direct_absorption_at_589_nm_per_μm": 0.47, "efficiency_of_an_ideal_solar_cell_0.5_μm_thick_by_direct_absorption_percent": 15.4}, "ground_state": {"method": "r²SCAN", "program": "dft", "energy_above_hull_meV_per_atom": 63, "magnetic_order": "antiferromagnetic", "kind_of_order_is_decided_in_this_method": false}, "notes_on_the_results": {"notes": ["Every transition is moved up by 0.40 eV, which makes the least direct gap 0.70 eV, as in HSE06. The band gap in HSE06 is 0.64 eV, and without phonons nothing is absorbed between the two.", "The transition across r²SCAN's least direct gap is weak: its Kane energy 2|p|²/m is 0.12 eV, as a mean over polarisations. No transition at that point up to 3.0 eV higher has a mean Kane energy of 1 eV. But absorption is strong just above that gap, so the transition across the least direct gap doesn't describe the edge.", "Some polarisation reaches 1 per μm at 0.70 eV, and each has done so by 1.50 eV. But they don't all reach it at once until 3.07 eV.", "Up to 8 eV, the mean ε₂, smoothed by 0.1 eV, has a peak of 0.92 at 3.3 eV.", "Light of 589 nm lies above the direct gap, so the index there is the real part of a complex one, which we haven't tested and which can change fast with the wavelength. The mean index rises by 0.2091 from 656 to 486 nm, for an Abbe number of 2.2, which doesn't count, since the crystal absorbs at or near those wavelengths.", "Sunlight (AM1.5G) offers 61.1 mA/cm² above the band gap of 0.64 eV, of which a film 500 nm thick on a mirror, with no reflection at its front, absorbs 45.9 by direct transitions. With only the radiative loss of a perfect absorber with that gap, a film's efficiency would be 15.4%. That is as uncertain as the absorption near the edge.", "The shift exceeds the gap that it corrects, so the strength of the absorption near the edge is uncertain. Where that absorption is strong, the index is uncertain too, even at long wavelengths. In a magnet one shift for all transitions is crude, and those within an ion's own shell, which colour many such crystals, are missing.", "The remaining notes are on the crystal's structure and ground state.", "The magnetic order is undecided, since the lowest states are too close to rank with confidence.", "The gap depends on the order: in r²SCAN and on the same k-points, another state, with a net moment of 1.0 μB per formula unit, has a gap that is 0.11 eV narrower.", "Without a U, the gap in r²SCAN of a compound with moments on an open d shell can be several times too narrow."]}, "run_times": {"this_property": ["HSE06 single point with band energies (24 atoms, 24 k-points, bands at 5 k-points, spin-polarised): 96 s on 16 vCPUs (AMD EPYC).", "PBEsol+U single point (24 atoms, 8 k-points, spin-polarised): 17 s on 4 vCPUs (AMD EPYC).", "PBEsol+U search for the lowest filling of the orbitals (24 atoms, 8 k-points, spin-polarised, light settings): 18 s on 4 vCPUs (AMD EPYC).", "PBEsol+U single point (24 atoms, 8 k-points, spin-polarised): 17 s on 4 vCPUs (AMD EPYC).", "HSE06 single point with band energies, 2 runs (24 atoms, 24 k-points, spin-polarised): 1.8 min (bands at 7 k-points) and 1.9 min (bands at 5 k-points) on 16 vCPUs (AMD EPYC).", "r²SCAN single point with independent-particle optics (24 atoms, 120 k-points, 30-point k-mesh for the optics, 208 bands, k·p interpolation between the k-points, spin-polarised): 79 s on 16 vCPUs (AMD EPYC).", "r²SCAN single point with independent-particle optics (24 atoms, 120 k-points, 1 k-point for the optics, 48 empty bands, spin-polarised): 43 s on 16 vCPUs (AMD EPYC).", "Together these used 2.0 vCPU-hours."]}}